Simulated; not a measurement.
{"formula": "K2TlScBr6", "space_group": "R3", "property": "effective masses", "method": {"name": "r²SCAN+rVV10 without spin–orbit coupling or phonons, as the bare bands' conductivity masses, averaged over each edge's carriers at 300 K", "program": "The DFT code and BoltzTraP2 26.3.1"}, "notes": ["A carrier's mass is the harmonic mean over directions.", "The distance to the next band is the least at one k-point, among the states within 0.1 eV of the edge.", "Spin–orbit coupling on its heavy atoms can change the masses markedly.", "Coordinates of k are in the reciprocal axes of the conventional cell.", "The remaining notes are on the crystal's structure and ground state.", "The gap of a halide in r²SCAN+rVV10 is typically 25 to 35% too narrow, by our tests."], "caution": "Some of these results are doubtful; see the notes after them.", "structure": {"cell": {"a": 7.937, "c": 19.385}, "sites": [["K", "3a", 0, 0, 0], ["K", "3a", 0, 0, 0.4847], ["Tl", "3a", 0, 0, 0.2104], ["Sc", "3a", 0, 0, 0.7018], ["Br", "9b", 0.0351, 0.4142, 0.4438], ["Br", "9b", 0.0788, 0.6935, 0.2859]], "relaxed_in": "r²SCAN+rVV10", "starting_structure": "a calculated one from the Alexandria database"}, "values": {"electron_mass_mₑ": 3.0, "electron_masses_by_direction_mₑ": {"in the ab plane": 3.1, "along c": 2.9}, "electron_density_of_states_mass_mₑ": 5.0, "effective_density_of_conduction_states_at_300_K_per_cm3": 2.8e+20, "conduction_bottom_at": "zone-boundary point k = (0.5, 0, 0.5)", "distance_to_the_next_conduction_band_eV": 0.03, "hole_mass_mₑ": 2.3, "hole_masses_by_direction_mₑ": {"in the ab plane": 1.9, "along c": 4.9}, "hole_density_of_states_mass_mₑ": 3.5, "effective_density_of_valence_states_at_300_K_per_cm3": 1.7e+20, "valence_top_at": "near k = (0, 0, 0.94)", "distance_to_the_next_valence_band_eV": 0.58}, "ground_state": {"method": "r²SCAN+rVV10", "program": "dft", "energy_above_hull_meV_per_atom": 46, "magnetic_order": "none"}, "notes_on_the_results": {"notes": ["HSE06 puts the valence top at zone-boundary point k = (0, 0, 1.5), so the holes' masses may differ from these."], "on_the_method": {"known_error": "We have no test on bands as narrow as its electrons', whose masses depend strongly on the functional, and whose real carriers often hop as small polarons, while in our tests the holes' masses of nine semiconductors were 13% off HSE06's."}}, "run_times": {"this_property": ["r²SCAN+rVV10 single point with band energies, 2 runs (10 atoms, 3×3×3 k-mesh): 9 s (bands at 1 k-point) and 21 s (bands at 30 k-points) on 4 vCPUs (Intel Xeon).", "r²SCAN+rVV10 single point with band energies, 4 runs (10 atoms, 3×3×3 k-mesh): from 19 s (bands at 221 k-points) to 34 s (bands at 320 k-points) on 16 vCPUs (Intel Xeon), summing to 1.8 min.", "BoltzTraP2, band interpolation and Boltzmann transport (10 atoms, 4 bands, 442 irreducible k-points): 4 s on 4 vCPUs (Intel Xeon).", "Together these used 31 vCPU-minutes."]}}